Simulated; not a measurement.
{"formula": "Hg3AsSe4I", "space_group": "P6_3mc", "property": "large polarons", "method": {"name": "r²SCAN+rVV10, by Fröhlich's model and Feynman's solution of it, from the band masses, the Born charges and the vibrations at Γ, with the response to a field in r²SCAN", "program": "dft", "known_error": "In our tests on six simple semiconductors and halides, the electrons' coupling lay within 20% of the value that follows from measurements in five (listed by Devreese, arXiv:cond-mat/0004497) and was half of it in CuCl (whose measured phonon we took from memory), and holes, edges of d or f bands and compounds of Pb, Bi or Po weren't tested."}, "notes": ["Masses are in electron masses, at the polar phonons' energy from each band edge, and α is the Fröhlich coupling. The model leaves out short-range forces, which can trap a carrier whatever its α.", "Here k is in the reciprocal vectors of the cell that is given.", "The remaining notes are on the crystal's structure and ground state.", "The gap in r²SCAN+rVV10 is typically 20 to 30% too narrow, by our tests.", "With spin–orbit coupling a gap in r²SCAN+rVV10 is usually too narrow, so it needn't be nearer the real one than the gap without."], "caution": "Some of these results are doubtful; see the notes after them.", "values": {"electron_frohlich_coupling": null, "electron_polaron_binding_meV": null, "electron_polaron_mass_m_e": null, "hole_frohlich_coupling": null, "hole_polaron_binding_meV": null, "hole_polaron_mass_m_e": null, "mean_longitudinal_polar_phonon_meV": null}, "structure": {"cell": {"a": 7.75, "c": 9.986}, "sites": [["Hg", "6c", 0.4965, 0.5035, 0], ["As", "2a", 0, 0, 0.011], ["Se", "2b", "1/3", "2/3", 0.1381], ["Se", "6c", 0.1509, 0.8491, 0.3788], ["I", "2b", "1/3", "2/3", 0.7211]], "relaxed_in": "r²SCAN+rVV10", "starting_structure": "a measured one from the Crystallography Open Database"}, "ground_state": {"method": "r²SCAN+rVV10", "program": "dft", "energy_above_hull_meV_per_atom": 0, "magnetic_order": "none"}, "notes_on_the_results": {"notes": ["A polar vibration is so soft that the coupling depends on small errors in the forces. The lowest polar one lies at 23 cm⁻¹, and its kinetic energy is 93% Hg. Adding (2.5 meV)² to the square of each vibration's energy changes the coupling by more than our limit of 8%.", "ε∞ is 8.32 and ε₀ is 16.3, and 1/ε∞ − 1/ε₀, as a mean over directions, is 0.0589. The longitudinal polar modes that screen most lie between 3 and 24 meV. One mean stands for them only roughly. Of all this, only ε∞ counts as a value.", "Electrons, at a point near k = (0, 0, 0.27): the conductivity mass is 0.21, and α uses ⟨√m⟩² = 0.23. Summed over the polar modes, α is 1.00, and with a mean phonon of 12 meV the length √(ħ/2mω) is 37.1 Å. The polaron is bound by 12.2 meV, and its mass is 0.26. None of these numbers for the electrons counts as a value, since they rest on that soft vibration.", "Holes, at a point near k = (0.2, 0.2, 0): the conductivity mass is 1.1, and α uses ⟨√m⟩² = 1.4. Summed over the polar modes, α is 2.38, and with a mean phonon of 12 meV the length √(ħ/2mω) is 15.1 Å. The polaron is bound by 30.1 meV, and its mass is 2.1. With the band's anisotropy, the coupling is taken to add to the polaron's mass as α = 3.11 would in a round band. By direction and band, the masses run from about 0.61 to 6.5 or more, so one mass stands for them only roughly. None of these numbers for the holes counts as a value, since they rest on that soft vibration, and since in r²SCAN+rVV10 another valley at a point near k = (0, 0, 0.24), or a flat stretch of the band, lies within 0.05 eV of their edge, and the model leaves that out.", "Spin–orbit coupling is left out. Where an edge is made of the levels of Hg or As or Se or I, other than s levels, it can change that carrier's mass severalfold, and the other values change with the mass.", "The remaining notes are on the crystal's structure and ground state.", "The ground state's band edges weren't searched for again with spin–orbit coupling, so its gap with that may be too wide."]}, "run_times": {"this_property": ["r²SCAN+rVV10 finite-difference Γ-point phonons with their ground state (18 atoms, 48 k-points): 5.0 min on 16 vCPUs (Intel Xeon).", "r²SCAN DFPT permittivity and Born charges with their ground state (18 atoms, 48 k-points, 100-point k-mesh for the density and further k-points of its own for the field's response): 2.0 min on 16 vCPUs (AMD EPYC).", "r²SCAN+rVV10 single point with band energies, 2 runs (18 atoms, 3×3×3 k-mesh): 36 s (bands at 43 k-points) and 98 s (bands at 99 k-points) on 16 vCPUs (Intel Xeon).", "r²SCAN+rVV10 single point with band energies, 4 runs (18 atoms, 3×3×3 k-mesh): from 13 s (bands at 1 k-point) to 44 s (bands at 6 k-points) on 4 vCPUs (Intel Xeon), summing to 1.9 min.", "Together these used 2.6 vCPU-hours."]}}